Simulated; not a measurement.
{"formula": "C10H26O6P2Sn", "space_group": "P-1", "property": "effective masses", "method": {"name": "r²SCAN+rVV10 without spin–orbit coupling or phonons, as the bare bands' conductivity masses, averaged over each edge's carriers at 300 K", "program": "The DFT code and BoltzTraP2 26.3.1", "known_error": "We have no test on bands as narrow as its holes', whose masses depend strongly on the functional, and whose real carriers often hop as small polarons, while in our tests the electrons' masses of 12 semiconductors were 8% off HSE06's."}, "notes": ["A carrier's mass is the harmonic mean over directions.", "The distance to the next band is the least at one k-point, among the states within 0.1 eV of the edge.", "Values are capped at 50 mₑ. A heavier mass is only rough, and the interpolation's noise can make it far too light.", "Coordinates of k are in the reciprocal axes of the conventional cell.", "The remaining notes are on the crystal's structure and ground state.", "The gap in r²SCAN+rVV10 is typically 20 to 30% too narrow, by our tests."], "values": {"electron_mass_mₑ": 2.7, "electron_masses_by_direction_mₑ": {"along [110]": 1.7, "at 33° from [1−10]": 3.3, "at 12° from [1−11]": 4.7}, "electron_density_of_states_mass_mₑ": 4.2, "effective_density_of_conduction_states_at_300_K_per_cm3": 2.1e+20, "conduction_bottom_at": "zone-boundary point k = (0.5, 0, 0.5)", "distance_to_the_next_conduction_band_eV": 0.07, "hole_mass_mₑ": 4.8, "hole_masses_by_direction_mₑ": {"at 25° from the normal to the bc plane": 2.0, "at 5° from [110]": 8.3, "normal to the ab plane": "over 50"}, "hole_density_of_states_mass_mₑ": 5.7, "effective_density_of_valence_states_at_300_K_per_cm3": 3.4e+20, "valence_top_at": "zone-boundary point k = (0, 0.5, 0.5)", "distance_to_the_next_valence_band_eV": 0.03}, "structure": {"cell": {"a": 5.099, "b": 7.532, "c": 11.158, "alpha": 85.82, "beta": 81.85, "gamma": 72.85}, "sites": [["Sn", "1a", 0, 0, 0], ["H", "2i", 0.0643, 0.287, 0.8661], ["H", "2i", 0.0689, 0.3851, 0.6545], ["H", "2i", 0.1474, 0.7504, 0.4943], ["H", "2i", 0.1542, 0.8665, 0.2731], ["H", "2i", 0.1652, 0.9663, 0.6951], ["H", "2i", 0.1333, 0.3265, 0.4344], ["H", "2i", 0.1768, 0.088, 0.4644], ["H", "2i", 0.1887, 0.4576, 0.0462], ["H", "2i", 0.2399, 0.619, 0.7741], ["H", "2i", 0.3722, 0.1031, 0.8416], ["H", "2i", 0.3841, 0.2146, 0.6171], ["H", "2i", 0.5101, 0.5071, 0.6608], ["H", "2i", 0.4891, 0.5809, 0.1865], ["C", "2i", 0.0696, 0.1106, 0.7215], ["C", "2i", 0.0764, 0.226, 0.5005], ["C", "2i", 0.1475, 0.1402, 0.8435], ["C", "2i", 0.1588, 0.242, 0.6242], ["C", "2i", 0.4594, 0.5446, 0.7555], ["P", "2i", 0.3473, 0.2892, 0.094], ["O", "2i", 0.1869, 0.1488, 0.1113], ["O", "2i", 0.3778, 0.7588, 0.9855], ["O", "2i", 0.377, 0.3349, 0.2269]], "relaxed_in": "r²SCAN+rVV10", "starting_structure": "a measured one from the Crystallography Open Database"}, "ground_state": {"method": "r²SCAN+rVV10", "program": "dft", "energy_above_hull_meV_per_atom": 101, "magnetic_order": "none"}, "notes_on_the_results": {"notes": ["Holes, whose edge lies at the zone-boundary point k = (0, 0.5, 0.5): 2.05 mₑ at 25° from the normal to the bc plane, 8.29 at 5° from [110] and 64 normal to the ab plane, with a harmonic mean of 4.81. Their density-of-states mass, with all bands and valleys, is 5.66 mₑ. At the edge's own wavevector, the next band lies 0.12 eV lower. Among the states within 0.1 eV of the edge, that vertical distance falls to about 0.03 eV."]}, "run_times": {"this_property": ["r²SCAN+rVV10 single point with band energies, 6 runs (45 atoms, 24 k-points): from 7 s (bands at 1 k-point) to 28 s (bands at 267 k-points) on 16 vCPUs (AMD EPYC), summing to 2.1 min.", "BoltzTraP2, band interpolation and Boltzmann transport (45 atoms, 4 bands, 612 irreducible k-points): 7 s on 4 vCPUs (AMD EPYC).", "Together these used 34 vCPU-minutes."]}}